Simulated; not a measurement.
{"formula": "Ba4SrZn", "space_group": "P4/mmm", "property": "orbital make-up of the electronic states", "method": {"name": "r²SCAN, with Löwdin's projections of the states", "program": "our DFT code", "known_error": "In our tests on 61 crystals, our DFT code and VASP agreed within 0.05 eV on a centre and 1 point on a share nine times in ten, but another choice of orbitals often changes a share by 10 to 60% of itself, and typically moves a centre by 0.1 eV, or by 0.3 for an early metal's d and 0.7 for a metal's p."}, "notes": ["Our DFT code projects the states on free atoms' orbitals, made orthogonal by Löwdin's method, and our own script averages over energy, so counts and shares are approximate.", "A shell's centre is the mean energy of the middle 80% of its filled states, over all its element's atoms, and its marks are the means around their 10% and 90% points. Its count includes its share of the bonds, so a formally empty shell has one too.", "In our tests against measurement (in arXiv:1505.05245 and arXiv:2007.11150), r²SCAN put the d states of Zn and Cd 1.6 to 3.2 eV too high.", "Energies are from the Fermi level, and states are counted down to −17 eV. A shell may have gaps between its marks, so its centre is a mean and needn't be a level. Weight in a distant band can pull a mark far out, and the centre too.", "Densities of states are of both spins, and are converged to about 5%, except beside narrow peaks and in dips. Those at the Fermi level are averaged over about 0.1 eV, so beside a steep edge they take in its tail.", "The rest of the states lies in shells that aren't named, such as most elements' outer s, or in no orbital, as between the atoms. Most metals' empty p shells aren't projected on, so their neighbours' counts and shares take in part of that weight.", "The empty d shells of Ba and Sr are projected on for the shares, and not for the counts.", "The d shells of Ba and Sr are wide enough to take in part of the neighbours' states, so their weight at the Fermi level can be too high.", "These states are calculated without spin–orbit coupling, which would split Ba 5p.", "The remaining notes are on the crystal's structure and ground state.", "r²SCAN can give a metal moments that are too large, or that the real one lacks, and can choose the wrong order."], "caution": "The crystal's structure or ground state is in some doubt; see the notes after the results.", "structure": {"cell": {"a": 4.217, "c": 18.087}, "sites": [["Ba", "2g", 0, 0, 0.395], ["Ba", "2h", 0.5, 0.5, 0.1896], ["Sr", "1a", 0, 0, 0], ["Zn", "1d", 0.5, 0.5, 0.5]], "relaxed_in": "r²SCAN", "starting_structure": "a calculated one from the Alexandria database"}, "values": {"filled_shells": {"Ba 5p": {"electrons_per_atom": 6.0, "centre_eV": -14.62, "lower_mark_eV": -14.9, "upper_mark_eV": -14.2}, "Zn 3d": {"electrons_per_atom": 10.0, "centre_eV": -7.17, "lower_mark_eV": -7.2, "upper_mark_eV": -7.1}}, "states_at_the_fermi_level_per_eV_per_atom": 0.62, "mean_states_per_eV_per_atom_in_ranges_from_the_fermi_level": {"−1.5 to 0 eV": 0.94, "−0.3 to 0 eV": 0.75, "0 to 0.3 eV": 0.88, "0 to 1.5 eV": 1.51}, "shares_at_the_fermi_level_percent": {"Ba 5d": 71, "Sr 4d": 8, "the rest": 21}, "states_at_the_fermi_level_per_eV_per_atom_of_its_element": {"Ba 5d": 0.66, "Sr 4d": 0.28, "Zn 3d": 0.005}}, "ground_state": {"method": "r²SCAN", "program": "our DFT code", "energy_above_hull_meV_per_atom": 7, "magnetic_order": "antiferromagnetic"}, "notes_on_the_results": {"notes": ["Within 1.5 eV of the Fermi level the density of states, per eV and atom and averaged over about 0.1 eV, is highest (2.06) at the upper end of that range. Within 1.5 eV of the Fermi level it is lowest (0.40) at the lower end of that range.", "The remaining notes are on the crystal's structure and ground state.", "Relaxing the crystal in its magnetic order failed or led to another order, so its structure is not its own minimum."]}, "run_times": {"this_property": ["Our DFT code, r²SCAN single point with density of states, 6 runs (12 atoms, 768-point k-mesh for the density of states, spin-polarised): from 2.2 min (507 k-points) to 4.8 min (243 k-points) on 16 vCPUs (AMD EPYC), summing to 21 min.", "Of these, the runs added for the analysis of the shells (methods run: r²SCAN) used 2.7 vCPU-hours.", "Of these, the runs added for the analysis of the Fermi level (methods run: r²SCAN) used 2.8 vCPU-hours.", "A calculation may also rest on runs that weren't added for it."]}}